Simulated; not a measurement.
{"formula": "Mn2FeSi", "space_group": "F-43m", "property": "orbital make-up of the electronic states", "method": {"name": "r²SCAN, with Löwdin's projections of the states", "program": "our DFT code", "known_error": "In our tests on 61 crystals, our DFT code and VASP agreed within 0.05 eV on a centre and 1 point on a share nine times in ten, but another choice of orbitals often changes a share by 10 to 60% of itself, and typically moves a centre by 0.1 eV, or by 0.3 for an early metal's d and 0.7 for a metal's p."}, "notes": ["Our DFT code projects the states on free atoms' orbitals, made orthogonal by Löwdin's method, and our own script averages over energy, so counts and shares are approximate.", "A shell's centre is the mean energy of the middle 80% of its filled states, over all its element's atoms, and its marks are the means around their 10% and 90% points. Its count includes its share of the bonds, so a formally empty shell has one too.", "Energies are from the Fermi level, and states are counted down to −12 eV, or −17 for Si 3p. A shell may have gaps between its marks, so its centre is a mean and needn't be a level. Weight in a distant band can pull a mark far out, and the centre too.", "Densities of states are of both spins, and are converged to about 5%, except beside narrow peaks and in dips. Those at the Fermi level are averaged over about 0.1 eV, so beside a steep edge they take in its tail.", "The rest of the states lies in shells that aren't named, such as most elements' outer s, or in no orbital, as between the atoms. Most metals' empty p shells aren't projected on, so their neighbours' counts and shares take in part of that weight.", "The remaining notes are on the crystal's structure and ground state.", "r²SCAN puts the magnetic metals Cr, Fe and Co too low in energy beside many of their compounds, so one that has been made can seem unstable, most of all where that element is among its competing phases.", "r²SCAN can give a metal moments that are too large, or that the real one lacks, and can choose the wrong order."], "caution": "The crystal's structure or ground state is in some doubt; see the notes after the results.", "structure": {"cell": {"a": 5.653}, "sites": [["Mn", "4a", 0, 0, 0], ["Mn", "4c", 0.25, 0.25, 0.25], ["Fe", "4b", 0.5, 0.5, 0.5], ["Si", "4d", 0.75, 0.75, 0.75]], "relaxed_in": "r²SCAN", "starting_structure": "a calculated one from the Open Quantum Materials Database"}, "values": {"filled_shells": {"Mn 3d": {"electrons_per_atom": 5.8, "centre_eV": -2.79, "lower_mark_eV": -5.0, "upper_mark_eV": -0.9}, "Fe 3d": {"electrons_per_atom": 7.1, "centre_eV": -1.95, "lower_mark_eV": -4.4, "upper_mark_eV": -0.7}, "Si 3p": {"electrons_per_atom": 3.2, "centre_eV": -4.68, "lower_mark_eV": -6.7, "upper_mark_eV": -1.8}}, "states_at_the_fermi_level_per_eV_per_atom": 0.39, "mean_states_per_eV_per_atom_in_ranges_from_the_fermi_level": {"−1.5 to 0 eV": 1.14, "−0.3 to 0 eV": 0.29, "0 to 0.3 eV": 0.39, "0 to 1.5 eV": 0.82}, "shares_at_the_fermi_level_percent": {"Mn 3d": 63, "Fe 3d": 29, "Si 3p": 4, "the rest": 4}, "states_at_the_fermi_level_per_eV_per_atom_of_its_element": {"Mn 3d": 0.49, "Fe 3d": 0.45, "Si 3p": 0.063}}, "ground_state": {"method": "r²SCAN", "program": "our DFT code", "energy_above_hull_meV_per_atom": 53, "magnetic_order": "ferrimagnetic"}, "notes_on_the_results": {"notes": ["Within 1.5 eV of the Fermi level the density of states, per eV and atom and averaged over about 0.1 eV, is highest (2.53) at −1.25 eV. It stays above half of that from −1.48 to −0.88 eV. Within 1.5 eV of the Fermi level it is lowest (0.26) at −0.15 eV.", "The remaining notes are on the crystal's structure and ground state.", "Learned potentials relaxed some other structures of this formula and put them higher, and DFT didn't calculate them, so one may still be lower."]}, "run_times": {"this_property": ["Our DFT code, r²SCAN single point with density of states (4 atoms, 11×11×11 k-mesh, 20×20×20 k-mesh for the density of states, spin-polarised): 34 s on 4 vCPUs (AMD EPYC)."]}}